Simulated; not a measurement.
{"material": "Al0.75Sc0.25N with Ge on 12.5% of the cation sites and compensating vacancies on 4.17% of the cation sites, stress-free", "wanted": "its permittivity, stiffness and piezoelectric constants", "series": ["Wurtzites with 6 Ge on cation sites and 2 cation vacancies, in a cell of 48 formula units, stress-free: the host changes", "Al0.75Sc0.25N with 6 X on cation sites and 2 cation vacancies, in a cell of 48 formula units, stress-free: the element X changes", "Al0.75Sc0.25N with 3n Ge on cation sites and n cation vacancies, in a cell of 48 formula units, stress-free: the number n changes"], "method": "Plane-wave PAW DFT in our DFT code, at 0 K, in a neutral periodic cell of 48 formula units, Al28Sc12Ge6N48, with a smooth cutoff centred at 570 eV (510 in HSE06). Structures were searched with the learned potential PET-MAD, and relaxed on the forces of r²SCAN+rVV10. The cations are in one fixed quasi-random arrangement. Vacancies and guest anions are on the lowest sites that a search of the stress-free phase found. The cell's a and c are relaxed, and it keeps its hexagonal shape. Values in r²SCAN, PBEsol, LDA and HSE06 are each relaxed again in that functional, on its own lattice. Gaps are between the last filled and the first empty level on four k-points that include Γ, after a search for lower electronic states. Optical permittivities and Born charges are by perturbation theory, on k-points that our DFT code refines. The ions' harmonic response, the stiffness and the Berry phases are by finite differences on the k-point (¼, ¼, ¼), and in HSE06 on those four points.", "definitions": "Permittivities are relative and at fixed strain, stiffnesses are at fixed field, and piezoelectric constants are the proper ones. All are those of one domain, with no part from moving walls, hopping defects or a change of phase. Axis 3 is c, from a cation to the anion that it bonds along c, and the tensors are averaged about it. d33f = e33/C33 and e31f = e31 − e33·C13/C33 are a clamped film's, kt² = e33²/(e33² + ε₀·ε33·C33), and the sound speed is the longitudinal one at open circuit. The effective polar frequency is that at which one vibration with all the Born charges' strength would give the ions' part of the permittivity. The shifts are means along axis 3, for a field or a strain along it, and linearity is tested only there. Coordinations are Hoppe's effective ones.", "known_errors": ["Mean errors of r²SCAN+rVV10 against measurements at room temperature, with marks that were set beforehand: undoped wurtzites' stiffness, 5% on 15 values (mark 10%); undoped wurtzites' piezoelectric constants, 17% on 6 values (mark 20%); undoped wurtzites' static permittivity, 8% on 5 values (mark 15%); AlScN's stiffness, 5% on 14 values (mark 10%) and 8% on 6 changes with doping (mark 50%); AlScN's piezoelectric constants e, 10% on 11 values (mark 20%) and 22% on 2 changes with doping (mark 50%); AlScN's piezoelectric constants d, 13% on 7 values (mark 30%); d33 in wurtzite alloys other than AlScN, 57% on 4 values (mark 30%), which misses; their gain in d33, 37% on 6 changes with doping (mark 50%); AlN alloys' coupling, 36% on 7 values (mark 30%) and 65% on 2 changes with doping (mark 50%), which misses; AlN alloys' sound speed, 6% on 5 values (mark 7%) and 20% on 3 changes with doping (mark 50%); AlN alloys' static permittivity, 19% on 8 values (mark 20%); wurtzites' optical permittivity, 12% on 11 values (mark 10%) and 37% on 5 changes with doping (mark 50%), which misses.", "For AlN and its alloys alone, the sizes were off by these amounts: static permittivity −35 to +15% (9 values); constants e −13 to +24% (14 values); constants d −22 to +28% (9 values); coupling −4 to +94% (7 values); stiffness −16 to +14% (19 values); optical permittivity −6 to −3% (3 values).", "Most alloys' measured values are films' or resonators', and laboratories differ by up to about half, so that error may not all be the method's. Strained films, GaN's piezoelectric constants and hosts other than AlN, GaN and ZnO weren't checked against measurements.", "Against denser k-meshes, in three alloys, the semilocal permittivities, stiffnesses and e33 moved by 0.2% at most, and the shears' e by under 2%.", "In 8 polar cells VASP, along our DFT code's patterns of shifts, differed on average by 12.6% in the ions' part of ε33, 1.2% in e33 and 0.3% in C33.", "In 12 nitride alloys, the standard deviation between two or three quasi-random arrangements was 0 to 8% in e33, 1 to 12% in d33f and 0 to 5% in ε33."], "phases": {"wurtzite": {"static_permittivity_33": {"r²SCAN+rVV10": 14.73, "r²SCAN": 15.03, "PBEsol": 15.27, "LDA": 14.66, "HSE06": 14.68}, "static_permittivity_11": {"r²SCAN+rVV10": 9.51, "r²SCAN": 9.55, "PBEsol": 10.11, "LDA": 9.9, "HSE06": 9.31}, "optical_permittivity_33": {"r²SCAN+rVV10": 5.15, "r²SCAN": 5.13, "PBEsol": 5.64, "LDA": 5.57, "HSE06": 4.89}, "optical_permittivity_11": {"r²SCAN+rVV10": 4.95, "r²SCAN": 4.93, "PBEsol": 5.38, "LDA": 5.32, "HSE06": 4.71}, "e33_C_per_m2": {"r²SCAN+rVV10": 2.14, "r²SCAN": 2.15, "PBEsol": 2.31, "LDA": 2.34, "HSE06": 2.23}, "e31_C_per_m2": {"r²SCAN+rVV10": -0.48, "r²SCAN": -0.45, "PBEsol": -0.47, "LDA": -0.51, "HSE06": -0.46}, "e15_C_per_m2": {"r²SCAN+rVV10": -0.27, "r²SCAN": -0.25, "PBEsol": -0.28, "LDA": -0.3, "HSE06": -0.26}, "d33_pm_per_V": {"r²SCAN+rVV10": 12.6, "r²SCAN": 12.4, "PBEsol": 15.8, "LDA": 15.7, "HSE06": 13.2}, "d31_pm_per_V": {"r²SCAN+rVV10": -4.2, "r²SCAN": -4.0, "PBEsol": -5.1, "LDA": -5.2, "HSE06": -4.3}, "d15_pm_per_V": {"r²SCAN+rVV10": -2.9, "r²SCAN": -2.7, "PBEsol": -3.2, "LDA": -3.3, "HSE06": -2.7}, "d33f_pm_per_V": {"r²SCAN+rVV10": 8.86, "r²SCAN": 8.91, "PBEsol": 10.77, "LDA": 10.45, "HSE06": 9.36}, "e31f_C_per_m2": {"r²SCAN+rVV10": -1.44, "r²SCAN": -1.39, "PBEsol": -1.61, "LDA": -1.68, "HSE06": -1.47}, "thickness_coupling_kt2_percent": {"r²SCAN+rVV10": 12.7, "r²SCAN": 12.6, "PBEsol": 15.5, "LDA": 15.8, "HSE06": 13.9}, "C33_GPa": {"r²SCAN+rVV10": 242, "r²SCAN": 241, "PBEsol": 215, "LDA": 224, "HSE06": 239}, "C11_GPa": {"r²SCAN+rVV10": 305, "r²SCAN": 304, "PBEsol": 286, "LDA": 299, "HSE06": 307}, "C12_GPa": {"r²SCAN+rVV10": 135, "r²SCAN": 132, "PBEsol": 131, "LDA": 139, "HSE06": 134}, "C13_GPa": {"r²SCAN+rVV10": 108, "r²SCAN": 105, "PBEsol": 105, "LDA": 113, "HSE06": 108}, "C44_GPa": {"r²SCAN+rVV10": 94, "r²SCAN": 95, "PBEsol": 88, "LDA": 91, "HSE06": 97}, "sound_speed_along_c_km_per_s": {"r²SCAN+rVV10": 8.69, "r²SCAN": 8.7, "PBEsol": 8.33, "LDA": 8.43, "HSE06": 8.7}, "gap_eV": {"r²SCAN+rVV10": 2.92, "r²SCAN": 2.91, "PBEsol": 2.42, "LDA": 2.59, "HSE06": 3.74}, "lattice_constants_A": {"r²SCAN+rVV10": [3.236, 4.999], "r²SCAN": [3.24, 5.013], "PBEsol": [3.242, 4.994], "LDA": [3.217, 4.948], "HSE06": [3.238, 4.999]}, "what_explains_them_in_r²SCAN+rVV10": {"c_over_a": 1.545, "mean_u": 0.3979, "least_and_most_buckling_of_a_column_A": [0.02, 0.66], "volume_per_cation_site_A3": 22.66, "density_g_per_cm3": 3.668, "by_element": {"Al": {"coordination": 3.9, "bond_A": 1.893, "bader_charge_e": 2.5, "born_charge_11_33_e": [2.64, 2.71], "shift_against_N_pm_per_MV_per_cm": 0.27, "shift_against_N_pm_per_percent_of_strain": 1.1}, "Ge": {"coordination": 3.9, "bond_A": 1.875, "bader_charge_e": 2.06, "born_charge_11_33_e": [3.16, 3.34], "shift_against_N_pm_per_MV_per_cm": 0.26, "shift_against_N_pm_per_percent_of_strain": 0.47}, "Sc": {"coordination": 4.1, "bond_A": 2.088, "bader_charge_e": 1.9, "born_charge_11_33_e": [3.01, 3.35], "shift_against_N_pm_per_MV_per_cm": 0.77, "shift_against_N_pm_per_percent_of_strain": 2.09}, "N": {"coordination": 3.6, "bond_A": 1.919, "bader_charge_e": -2.19, "born_charge_11_33_e": [-2.69, -2.84]}}, "largest_shear_stress_that_the_held_shape_leaves_GPa": 1.7, "vacancies'_and_guest_anions'_sites": [{"what": "cation vacancy", "bonded_sites": ["N", "N", "N", "N"], "nearest_dopant_A": 3.1, "nearest_vacancy_A": 5.5}, {"what": "cation vacancy", "bonded_sites": ["N", "N", "N", "N"], "nearest_dopant_A": 3.1, "nearest_vacancy_A": 5.5}], "effective_polar_frequency_11_33_per_cm": [595, 433], "ions'_part_of_the_permittivity_33": {"linear": 9.58, "between fields of ±1 MV/cm": 9.68}, "with_the_ions_clamped": {"e33_C_per_m2": -0.48, "C33_GPa": 394}, "ions'_part_of_e33_C_per_m2": {"linear": 2.62, "between strains of ±0.5%": 2.64}}}}, "changes": {"from": "AlN with Sc on 25% of the cation sites, stress-free", "the wurtzite phase's static permittivity along c": {"r²SCAN+rVV10": 2.76, "r²SCAN": 3.05, "PBEsol": 2.47, "LDA": 2.08, "HSE06": 2.82, "methods_agree_on_the_sign": "yes"}, "the wurtzite phase's e33, in C/m²": {"r²SCAN+rVV10": -0.11, "r²SCAN": -0.02, "PBEsol": -0.05, "LDA": -0.15, "HSE06": -0.04, "methods_agree_on_the_sign": "yes"}, "the wurtzite phase's d33 with its plane clamped, in pm/V": {"r²SCAN+rVV10": -0.2, "r²SCAN": 0.25, "PBEsol": 0.22, "LDA": -0.39, "HSE06": 0.16, "methods_agree_on_the_sign": "no"}, "the wurtzite phase's thickness coupling kt², in %": {"r²SCAN+rVV10": -3.4, "r²SCAN": -2.4, "PBEsol": -2.5, "LDA": -3.7, "HSE06": -2.7, "methods_agree_on_the_sign": "yes"}, "the wurtzite phase's C33, in GPa": {"r²SCAN+rVV10": -6, "r²SCAN": -10, "PBEsol": -9, "LDA": -6, "HSE06": -7, "methods_agree_on_the_sign": "yes"}}, "r²SCAN+rVV10_structure_of_the_wurtzite_phase": {"cell_A": [[9.707, 0.0, 0.0], [0.0, 11.209, 0.0], [0.0, 0.0, 9.998]], "fractional_positions": {"Al": "0.0000 0.0033 0.0037; 0.1600 0.2502 0.0053; 0.9966 0.1634 0.2509; 0.1583 0.4141 0.2451; 0.9988 0.0001 0.5058; 0.9907 0.1665 0.7571; 0.9963 0.5013 0.0034; 0.1534 0.9189 0.2605; 0.9937 0.4964 0.4995; 0.9947 0.6672 0.7547; 0.1616 0.9193 0.7514; 0.3294 0.1693 0.2608; 0.5109 0.2471 0.4997; 0.3378 0.5065 0.0177; 0.4964 0.7495 0.9948; 0.5073 0.9198 0.2570; 0.5196 0.7511 0.5070; 0.5057 0.9130 0.7489; 0.8327 0.2444 0.0051; 0.6666 0.1562 0.2582; 0.6733 0.9957 0.5068; 0.8285 0.2497 0.5047; 0.6702 0.1620 0.7531; 0.8390 0.7492 0.0032; 0.8399 0.9185 0.2541; 0.6805 0.5020 0.5111; 0.6778 0.6742 0.7547; 0.8425 0.9173 0.7520", "Ge": "0.1511 0.2538 0.4996; 0.1605 0.4169 0.7560; 0.0012 0.6702 0.2532; 0.8363 0.4157 0.7557; 0.6607 0.5074 0.9998; 0.8424 0.7493 0.5027", "Sc": "0.1627 0.7504 0.9705; 0.3342 0.0044 0.0102; 0.5014 0.2590 0.0152; 0.3293 0.9886 0.4838; 0.3283 0.1615 0.7393; 0.5027 0.4148 0.7227; 0.3272 0.6796 0.2584; 0.3455 0.4862 0.4575; 0.3263 0.6707 0.7043; 0.6734 0.9957 0.9969; 0.8252 0.4120 0.2509; 0.6627 0.6713 0.2468", "N": "0.9963 0.0041 0.1936; 0.1591 0.2480 0.1956; 0.9923 0.1672 0.4456; 0.1404 0.4065 0.4341; 0.9979 0.0079 0.6950; 0.1397 0.2589 0.6899; 0.9962 0.1704 0.9451; 0.1601 0.4170 0.9455; 0.0032 0.5080 0.1897; 0.1459 0.7610 0.1931; 0.9802 0.6524 0.4371; 0.1470 0.9277 0.4419; 0.9979 0.4980 0.6955; 0.1491 0.7560 0.7428; 0.9771 0.6518 0.9394; 0.1587 0.9352 0.9414; 0.3294 0.9982 0.2267; 0.5001 0.2182 0.2106; 0.3231 0.1863 0.4567; 0.5280 0.4099 0.4992; 0.3347 0.9822 0.6971; 0.5121 0.2325 0.6921; 0.3209 0.1801 0.9449; 0.5014 0.4350 0.9417; 0.3116 0.5019 0.2062; 0.4981 0.7679 0.1819; 0.3654 0.6646 0.4658; 0.5242 0.9082 0.4443; 0.3086 0.4840 0.6807; 0.5246 0.7543 0.6944; 0.3447 0.6594 0.9457; 0.5008 0.9078 0.9357; 0.6751 0.9938 0.2052; 0.8306 0.2344 0.1924; 0.6741 0.1588 0.4506; 0.8331 0.4118 0.4586; 0.6764 0.9978 0.7001; 0.8317 0.2539 0.6973; 0.6772 0.1722 0.9385; 0.8317 0.4137 0.9464; 0.6709 0.5055 0.1783; 0.8469 0.7578 0.1922; 0.6810 0.6661 0.4570; 0.8377 0.9123 0.4481; 0.6952 0.5127 0.7024; 0.8408 0.7538 0.6910; 0.6713 0.6715 0.9463; 0.8518 0.9069 0.9394"}}, "run_times": ["one phase's search with PET-MAD, and its r²SCAN+rVV10 relaxations in our DFT code, 2 runs (94 atoms): 631 to 1,533 s each on 8 vCPUs (AMD EPYC).", "r²SCAN+rVV10 relaxations and responses to fields and strains, for 1 phase, in our DFT code (94 atoms): 821 s on 16 vCPUs (AMD EPYC).", "the phases relaxed again in r²SCAN, in our DFT code, with steps from PET-MAD (94 atoms): 51 s on 8 vCPUs (AMD EPYC).", "r²SCAN relaxations and responses to fields and strains, for 1 phase, in our DFT code (94 atoms): 554 s on 16 vCPUs (AMD EPYC).", "the phases relaxed again in PBEsol, in our DFT code, with steps from PET-MAD (94 atoms): 52 s on 8 vCPUs (AMD EPYC).", "PBEsol relaxations and responses to fields and strains, for 1 phase, in our DFT code (94 atoms): 339 s on 16 vCPUs (AMD EPYC).", "the phases relaxed again in LDA, in our DFT code, with steps from PET-MAD (94 atoms): 41 s on 8 vCPUs (AMD EPYC).", "LDA relaxations and responses to fields and strains, for 1 phase, in our DFT code (94 atoms): 330 s on 16 vCPUs (AMD EPYC).", "HSE06 relaxations and responses to fields and strains, for 1 phase, in our DFT code (94 atoms): 142 s on one H200."]}